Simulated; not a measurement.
{"formula": "C2H8ONI", "space_group": "P-1", "property": "refractive index and optical absorption", "method": {"name": "r²SCAN+rVV10 by independent particles, moved to HSE06's gap, without excitons, local fields, phonons or spin–orbit coupling", "program": "dft", "known_error": "In our tests on three crystals of molecules or rare-gas atoms the refractive index was 6 to 9% too high, partly because their relaxed cells are denser than the measured ones."}, "notes": ["If p, d or f levels of I form a band edge, spin–orbit coupling mixes them, which can shrink the spread between polarisations.", "The onsets rest on HSE06's gap, which is too narrow in such crystals, and leave out excitons, which lower a real edge and so take back much of that error, or reverse it. In our two tests, that gap lay 0.3 and 0.4 eV above the measured edge of absorption.", "The remaining notes are on the crystal's structure and ground state.", "In a crystal of molecules, the gap in r²SCAN+rVV10 was typically 35 to 45% narrower than by G₀W₀ in our tests.", "With spin–orbit coupling a gap in r²SCAN+rVV10 is usually too narrow, so it needn't be nearer the real one than the gap without."], "caution": "Some of these results are doubtful; see the notes after them.", "structure": {"cell": {"a": 4.616, "b": 7.452, "c": 8.106, "alpha": 85.34, "beta": 78.1, "gamma": 77.47}, "sites": [["C", "2i", 0.0635, 0.1897, 0.0856], ["C", "2i", 0.1249, 0.3536, 0.1604], ["H", "2i", 0.0136, 0.766, 0.0328], ["H", "2i", 0.0806, 0.541, 0.8064], ["H", "2i", 0.0696, 0.9991, 0.7489], ["H", "2i", 0.1007, 0.2437, 0.4084], ["H", "2i", 0.2702, 0.0845, 0.0565], ["H", "2i", 0.2918, 0.414, 0.0705], ["H", "2i", 0.2842, 0.4163, 0.3651], ["H", "2i", 0.4578, 0.2108, 0.2907], ["O", "2i", 0.1653, 0.8867, 0.8038], ["N", "2i", 0.2491, 0.3004, 0.3166], ["I", "2i", 0.3599, 0.756, 0.3353]], "relaxed_in": "r²SCAN+rVV10", "starting_structure": "a measured one from the Crystallography Open Database"}, "values": {"refractive_index_at_long_wavelengths": 1.73, "electronic_permittivity": 2.99, "refractive_index_at_589_nm": 1.76, "refractive_index_at_589_nm_by_polarisation": {"at 34° from c": 1.73, "at 45° from a": 1.76, "at 41° from b": 1.79}, "birefringence_at_long_wavelengths": 0.052, "birefringence_at_589_nm": 0.057, "abbe_number": 34, "onset_of_direct_absorption_at_1_per_μm_eV": 5.39, "onset_above_band_gap_eV": 0.08, "onset_of_direct_absorption_at_10_per_μm_eV": 5.86, "direct_absorption_at_589_nm_per_μm": 0, "efficiency_of_an_ideal_solar_cell_0.5_μm_thick_by_direct_absorption_percent": 0.0}, "ground_state": {"method": "r²SCAN+rVV10", "program": "dft", "energy_above_hull_meV_per_atom": 100, "magnetic_order": "none"}, "notes_on_the_results": {"notes": ["Every transition is moved up by 0.67 eV, which makes the least direct gap 5.32 eV, as in HSE06. That is also its band gap, to within 0.02 eV.", "The transition across r²SCAN+rVV10's least direct gap, at Γ, is allowed: its Kane energy 2|p|²/m is 1.15 eV, as a mean over polarisations.", "Some polarisation reaches 1 per μm at 5.33 eV, and at 5.75 eV all of them do, a spread of 0.42 eV. The first polarisation lies at 13° from a and the last nearly perpendicular to the ab plane, 79° apart.", "Up to 12 eV, the mean ε₂, smoothed by 0.1 eV, has a peak of 4.9 at 7.4 eV.", "Spin–orbit coupling, which is left out, narrows the least direct gap by 0.21 eV, and may move the onsets by as much."]}, "run_times": {"this_property": ["HSE06 single point with band energies (26 atoms, 24 k-points, bands at 4 k-points): 17 s on 16 vCPUs (AMD EPYC).", "r²SCAN+rVV10 single point with independent-particle optics (26 atoms, 72 k-points, 36-point k-mesh for the optics, 109 bands, k·p interpolation between the k-points): 20 s on 16 vCPUs (AMD EPYC).", "r²SCAN+rVV10 single point with independent-particle optics (26 atoms, 72 k-points, 1 k-point for the optics, 44 empty bands): 36 s on 16 vCPUs (AMD EPYC).", "Together these used 19 vCPU-minutes."]}}